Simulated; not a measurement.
{"formula": "ZrSnO4", "space_group": "I4_1/a", "property": "orbital make-up of the electronic states", "method": {"name": "r²SCAN, with Löwdin's projections of the states", "program": "our DFT code", "known_error": "In our tests on 61 crystals, our DFT code and VASP agreed within 0.05 eV on a centre and 1 point on a share nine times in ten, but another choice of orbitals often changes a share by 10 to 60% of itself, and typically moves a centre by 0.1 eV, or by 0.3 for an early metal's d and 0.7 for a metal's p."}, "notes": ["Our DFT code projects the states on free atoms' orbitals, made orthogonal by Löwdin's method, and our own script averages over energy, so counts and shares are approximate.", "A shell's centre is the mean energy of the middle 80% of its filled states, over all its element's atoms, and its marks are the means around their 10% and 90% points. Its count includes its share of the bonds, so a formally empty shell has one too.", "What a shell has below the lowest energy that is counted, as in the 2s bands of N, O and F, is left out, so its count can be short.", "Energies are from the valence-band top, and states are counted down to −12 eV, or −17 for Sn 5s. A shell may have gaps between its marks, so its centre is a mean and needn't be a level. Weight in a distant band can pull a mark far out, and the centre too.", "The shares of the highest filled and the lowest empty state are means over any states that are degenerate with them. Those within 0.3 eV can differ, since a flatter band nearby can outweigh that state.", "The rest of the states lies in shells that aren't named, such as most elements' outer s, or in no orbital, as between the atoms. At the lowest empty state it is so large that the named shells are a poor description. Most metals' empty p shells aren't projected on, so their neighbours' counts and shares take in part of that weight.", "These states are calculated without spin–orbit coupling, which would split Sn 5p.", "The remaining notes are on the crystal's structure and ground state.", "The gap in r²SCAN is typically 20 to 30% too narrow, by our tests."], "caution": "The crystal's structure or ground state is in some doubt; see the notes after the results.", "structure": {"origin_choice": 2, "cell": {"a": 5.088, "c": 10.625}, "sites": [["Zr", "4a", 0, 0.25, 0.125], ["Sn", "4b", 0, 0.25, 0.625], ["O", "16f", 0.2078, 0.0178, 0.2833]], "relaxed_in": "r²SCAN", "starting_structure": "a calculated one from the Open Quantum Materials Database"}, "values": {"filled_shells": {"Zr 4d": {"electrons_per_atom": 1.7, "centre_eV": -2.94, "lower_mark_eV": -5.0, "upper_mark_eV": -1.0}, "Sn 5s": {"electrons_per_atom": 0.6, "centre_eV": -5.99, "lower_mark_eV": -6.6, "upper_mark_eV": -3.8}, "Sn 5p": {"electrons_per_atom": 0.9, "centre_eV": -3.59, "lower_mark_eV": -4.7, "upper_mark_eV": -1.6}, "O 2p": {"electrons_per_atom": 5.0, "centre_eV": -2.1, "lower_mark_eV": -4.7, "upper_mark_eV": -0.4}}, "shares_within_0.3_eV_of_the_valence_band_top_percent": {"O 2p": 97, "Zr 4d": 1, "the rest": 2}, "shares_within_0.3_eV_of_the_conduction_band_bottom_percent": {"Sn 5s": 38, "O 2p": 22, "Zr 4d": 5, "Sn 5p": 1, "the rest": 34}, "shares_of_the_highest_filled_state_percent": {"O 2p": 97, "the rest": 2}, "shares_of_the_lowest_empty_state_percent": {"Sn 5s": 37, "O 2p": 20, "Zr 4d": 3, "the rest": 40}}, "ground_state": {"method": "r²SCAN", "program": "our DFT code", "energy_above_hull_meV_per_atom": 82, "magnetic_order": "none"}, "notes_on_the_results": {"notes": ["The remaining notes are on the crystal's structure and ground state.", "Another structure of this formula, one from Alexandria in space group Cmmm, lies 41 meV per atom below the crystal."]}, "run_times": {"this_property": ["Our DFT code, r²SCAN single point with density of states (12 atoms, 6×6×6 k-mesh, 12×12×12 k-mesh for the density of states): 13 s on 16 vCPUs (AMD EPYC)."]}}